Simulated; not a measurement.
{"formula": "LaFe2SiC", "space_group": "Cmcm", "property": "relaxed structure and formation energy", "method": {"name": "r²SCAN", "program": "dft", "known_error": "On magnetic metals in our tests, it missed measured formation enthalpies by 0.08 eV per atom and volumes by 2% on average. Its competing phases and elements may have used any of our builds. Put on one zero, their energies agreed within 0.13 meV per atom in nine of ten, but about one magnetic run in fifty ended in another state."}, "notes": ["A learned potential took the relaxation's first steps, and DFT finished it. No distortion of lower symmetry was looked for, except any that an order of spins or orbitals brings, so the crystal may be unstable against one.", "The hull is built from a list of measured and predicted phases of these elements, in the same method. Most of those were relaxed by a learned potential and then loosely by DFT, which in a few left the potential's cell as it was.", "In our tests the cohesive energies of 22 transition metals missed by 0.4 eV per atom on average, and a compound carries its elements' errors in proportion.", "The states at the Fermi level are averaged over about 0.1 eV.", "r²SCAN puts the magnetic metals Cr, Fe and Co too low in energy beside many of their compounds, so one that has been made can seem unstable, most of all where that element is among its competing phases. In our tests, the formation energies of CoSb, Co₂P, Zr₂Co, HfCo₂, FeGe, FeSi and Cr₃Si lay about 0.1 to 0.2 eV per atom above measured ones, but those of Pt's alloys with Cr or Fe (CrPt₃, FePt, FePt₃ and Fe₃Pt) lay about as far below.", "r²SCAN can give a metal moments that are too large, or that the real one lacks, and can choose the wrong order."], "values": {"formation_energy_eV_per_atom": -0.289, "energy_above_hull_meV_per_atom": 82, "cohesive_energy_eV_per_atom": 5.4, "band_gap_eV": 0.0, "states_at_fermi_level_per_eV_per_atom": 0.39, "unenhanced_sommerfeld_coefficient_mJ_per_K2_per_mol_of_atoms": 0.92, "density_g_per_cm3": 6.4, "volume_Å3_per_atom": 15.09, "magnetic_order": "antiferromagnetic", "kind_of_order_is_decided_in_this_method": true, "net_moment_μB_per_formula_unit": 0.0, "dimensions_of_bonding": 3, "is_polar": false, "nearest_neighbours_Å": {"Fe–C": 1.87, "Fe–Si": 2.45, "La–C": 2.69}, "neighbours": {"La": "4 C at 2.69 Å, 3 Si (1 at 3.02 and 2 at 3.10 Å), 10 Fe (4 at 3.24, 4 at 3.31 and 2 at 3.38 Å) and 2 La at 3.67 Å", "Fe": "1 C at 1.87 Å, 3 Si (1 at 2.45 and 2 at 2.48 Å), 3 Fe (1 at 2.68 and 2 at 2.78 Å) and 5 La (2 at 3.24, 2 at 3.31 and 1 at 3.38 Å)", "Si": "6 Fe (2 at 2.45 and 4 at 2.48 Å) and 3 La (1 at 3.02 and 2 at 3.10 Å)", "C": "2 Fe at 1.87 Å (180° apart) and 4 La at 2.69 Å [CFe₂La₄ octahedron, angles 86 to 94°]"}, "shortest_distances_of_other_pairs_Å": {"Si–Si": 3.93}, "lowest_mixture_of_other_formulas": [{"formula": "LaFe3Si2", "space_group": "P6_3/mmc", "share_of_atoms": 0.48, "formation_energy_eV_per_atom": -0.456, "structure_is_from": "Alexandria"}, {"formula": "LaC2", "space_group": "I4/mmm", "share_of_atoms": 0.28, "formation_energy_eV_per_atom": -0.322, "structure_is_from": "the Materials Project"}, {"formula": "Fe10Si", "space_group": "C2/m", "share_of_atoms": 0.147, "formation_energy_eV_per_atom": -0.097, "structure_is_by_analogy": true}, {"formula": "La2Fe2Si2C", "space_group": "C2/m", "share_of_atoms": 0.093, "formation_energy_eV_per_atom": -0.513, "structure_is_from": "the Materials Project"}], "energy_above_that_mixture_meV_per_atom": 82}, "structure": {"cell": {"a": 3.931, "b": 10.832, "c": 7.089}, "sites": [["La", "4c", 0, 0.4552, 0.25], ["Fe", "8f", 0, 0.1682, 0.0613], ["Si", "4c", 0, 0.7337, 0.25], ["C", "4a", 0, 0, 0]], "relaxed_in": "r²SCAN", "before_relaxation": {"source": "a calculated one from the Alexandria database", "space_group": "Cmcm", "cell": {"a": 4.005, "b": 10.645, "c": 6.764}, "sites": [["La", "4c", 0, 0.4434, 0.25], ["Fe", "8f", 0, 0.1637, 0.0664], ["Si", "4c", 0, 0.7263, 0.25], ["C", "4a", 0, 0, 0]]}}, "notes_on_the_results": {"notes": ["Through its 4 C, La shares edges with 4 La, and corners with 4 La (La–C–La 180°). That count leaves out Fe and Si.", "The formation energy is relative to double hcp La, ferromagnetic bcc Fe, diamond Si and graphite.", "Another structure of this formula, one built by analogy with a form of SmFe₂SiC, in space group Cmcm too, with much the same sites, lies 8 meV per atom below the crystal. That structure has a formation energy of −0.297 eV per atom and 15.3 Å³ per atom, and is listed with 10 atoms in its primitive cell. On its own mesh of k-points, that structure's gap is zero in r²SCAN."]}, "run_times": {"relaxation_and_ground_state": ["The learned potential PET-OMat, first guess at the structure, which DFT may not use (10 atoms): 12 s on 4 vCPUs (AMD EPYC).", "r²SCAN single point, 8 runs (10 atoms): from 12 s (72 k-points, spin-polarised) to 39 s (300 k-points, spin-polarised, light settings) on 4 vCPUs (AMD EPYC), summing to 3.3 min.", "r²SCAN single point, 15 runs (spin-polarised): from 10 s (20 atoms, 150 k-points, light settings) to 21 s (20 atoms, 270 k-points) on 16 vCPUs (AMD EPYC), summing to 3.7 min.", "r²SCAN relaxation, 7 runs: from 13 s (10 atoms, 240 k-points, 7 steps) to 49 s (10 atoms, 300 k-points, spin-polarised, 17 steps) on 16 vCPUs (AMD EPYC), summing to 3.2 min.", "r²SCAN single point with band energies (20 atoms, 270 k-points, bands at 150 k-points, spin-polarised): 49 s on 16 vCPUs (AMD EPYC).", "Together these used 2.3 vCPU-hours."]}}